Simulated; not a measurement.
{"material": "amorphous Y₀.₉Sc₀.₁O₁.₅ on 4H-SiC", "family": "amorphous insulators on GaN and silicon carbide", "design": {"channel": "4H-SiC", "host": "Y", "guest": "Sc", "share": 0.1, "nitrogen": 0}, "what": "one periodic stack of amorphous Y₀.₉Sc₀.₁O₁.₅ and 4H-SiC(0001), with two interfaces", "formula": "Sc4Y34C120H24O69Si120", "method": "Quenched from the melt with the learned potential PET-MAD, and partly relaxed in r²SCAN with the channel's inner planes held. The barriers use this stack's line-up, HSE06 edges for the channel, and dielectric-dependent PBE0 edges for the vibrating glass. The channel is two mirrored halves, whose backs are capped with hydrogen and face each other across a gap.", "check_against_measurements": {"summary": "Barriers for holes were compared with 18 photoemission values from three groups, mostly of simple oxides on GaN. A change of insulator within one group's values was 0.63 eV off, against 1.03 eV for predicting no change, but among the metal oxides alone it was hardly better than predicting no change. Barriers for electrons failed the same check (1.6 eV off, no better than no change), and oxynitrides, the interface's own dipole and the other properties are unchecked.", "properties": {"barrier for holes": {"bar": "missed, with an error in a change of 0.63 eV, where 0.5 was allowed and predicting no change gives 1.03", "least_change_taken_as_resolved": "0.65 eV"}}, "failed": {"barrier for electrons": "an error in a change of 1.63 eV, against a bar of 0.50 and 1.60 for predicting no change"}}, "known_limit": "Against 12 measured cases on GaN and SiC, ten of this method's conduction edges were within about 0.8 eV, as often high as low. MgO's was about 3 eV too low, and that of an oxide of Al and Ti 1.5 eV too high. So a change in the barrier for electrons between insulators was no better than predicting none.", "caveats": ["By our own rule, a cell is partly crystallised if its cations' strongest Bragg peak is over half a perfect crystal's. Glassy ones have 0.15 to 0.4 of it, and some lie between.", "The hybrid's gaps of these glasses can miss those of real films by about 2 eV either way. Silica's is 9.9 eV against a measured 8.9 (Afanas'ev and Stesmans, 2000), and MgO's barriers on GaN are 2.3 eV for holes and 0.1 for electrons, against a measured 1.2 and 2.8 (Supardan and colleagues, 2019)."], "quench_ps": 13.8, "partly_crystallised": false, "strongest_bragg_peak_of_the_cations": 0.301, "barriers_ev": {"electrons": 0.075, "holes": 2.437}, "r2scan_gap_at_one_k_point_ev": 0.947, "largest_force_left_ev_angstrom": 0.057, "structure_from_learned_potential": {"lattice_angstrom": [[9.228, 5.328, 0.0], [-9.228, 5.328, 0.0], [0.0, 0.0, 47.711]], "sites_fractional": [["Si", 0.004, 0.5116, 0.5756], ["Si", 0.1697, 0.8397, 0.575], ["Si", 0.0025, 0.0035, 0.5742], ["Si", 0.1702, 0.3353, 0.5753], ["Si", 0.3389, 0.673, 0.5749], ["Si", 0.3413, 0.175, 0.5743], ["Si", 0.5034, 0.5031, 0.5666], ["Si", 0.668, 0.84, 0.5751], ["Si", 0.5061, 0.0103, 0.5757], ["Si", 0.6765, 0.3415, 0.5752], ["Si", 0.8348, 0.6711, 0.5751], ["Si", 0.8376, 0.1715, 0.5766], ["C", 0.1722, 0.6729, 0.5616], ["C", 0.3374, 0.0061, 0.5616], ["C", 0.1706, 0.1705, 0.5613], ["C", 0.3352, 0.5031, 0.5613], ["C", 0.5031, 0.8398, 0.5616], ["C", 0.5074, 0.3385, 0.5602], ["C", 0.6685, 0.6728, 0.5612], ["C", 0.8354, 0.0042, 0.5618], ["C", 0.6731, 0.1728, 0.5618], ["C", 0.8379, 0.5073, 0.561], ["C", 0.0017, 0.8367, 0.5613], ["C", 0.0039, 0.3397, 0.5629], ["Si", 0.1675, 0.6679, 0.522], ["Si", 0.3337, 0.0005, 0.522], ["Si", 0.1667, 0.1667, 0.5218], ["Si", 0.3325, 0.5003, 0.521], ["Si", 0.5004, 0.8352, 0.522], ["Si", 0.5013, 0.3332, 0.5207], ["Si", 0.6677, 0.6684, 0.5209], ["Si", 0.8333, 0.0012, 0.5221], ["Si", 0.6682, 0.1675, 0.5222], ["Si", 0.8347, 0.5012, 0.5219], ["Si", 0.0006, 0.8337, 0.5219], ["Si", 0.9999, 0.334, 0.5226], ["C", 0.1667, 0.5, 0.5085], ["C", 0.3333, 0.8333, 0.5085], ["C", 0.1667, 1.0, 0.5085], ["C", 0.3333, 0.3333, 0.5085], ["C", 0.5, 0.6667, 0.5085], ["C", 0.5, 0.1667, 0.5085], ["C", 0.6667, 0.5, 0.5085], ["C", 0.8333, 0.8333, 0.5085], ["C", 0.6667, 1.0, 0.5085], ["C", 0.8333, 0.3333, 0.5085], ["C", 0.0, 0.6667, 0.5085], ["C", 0.0, 0.1667, 0.5085], ["Si", 0.1667, 0.5, 0.4688], ["Si", 0.3333, 0.8333, 0.4688], ["Si", 0.1667, 1.0, 0.4688], ["Si", 0.3333, 0.3333, 0.4688], ["Si", 0.5, 0.6667, 0.4688], ["Si", 0.5, 0.1667, 0.4688], ["Si", 0.6667, 0.5, 0.4688], ["Si", 0.8333, 0.8333, 0.4688], ["Si", 0.6667, 1.0, 0.4688], ["Si", 0.8333, 0.3333, 0.4688], ["Si", 0.0, 0.6667, 0.4688], ["Si", 0.0, 0.1667, 0.4688], ["C", 0.1667, 0.6667, 0.4556], ["C", 0.3333, 0.0, 0.4556], ["C", 0.1667, 0.1667, 0.4556], ["C", 0.3333, 0.5, 0.4556], ["C", 0.5, 0.8333, 0.4556], ["C", 0.5, 0.3333, 0.4556], ["C", 0.6667, 0.6667, 0.4556], ["C", 0.8333, 0.0, 0.4556], ["C", 0.6667, 0.1667, 0.4556], ["C", 0.8333, 0.5, 0.4556], ["C", 0.0, 0.8333, 0.4556], ["C", 0.0, 0.3333, 0.4556], ["Si", 0.1667, 0.6667, 0.416], ["Si", 0.3333, 0.0, 0.416], ["Si", 0.1667, 0.1667, 0.416], ["Si", 0.3333, 0.5, 0.416], ["Si", 0.5, 0.8333, 0.416], ["Si", 0.5, 0.3333, 0.416], ["Si", 0.6667, 0.6667, 0.416], ["Si", 0.8333, 0.0, 0.416], ["Si", 0.6667, 0.1667, 0.416], ["Si", 0.8333, 0.5, 0.416], ["Si", 0.0, 0.8333, 0.416], ["Si", 0.0, 0.3333, 0.416], ["C", 1.0, 0.5, 0.403], ["C", 0.1667, 0.8333, 0.403], ["C", 0.0, 0.0, 0.403], ["C", 0.1667, 0.3333, 0.403], ["C", 0.3333, 0.6667, 0.403], ["C", 0.3333, 0.1667, 0.403], ["C", 0.5, 0.5, 0.403], ["C", 0.6667, 0.8333, 0.403], ["C", 0.5, 1.0, 0.403], ["C", 0.6667, 0.3333, 0.403], ["C", 0.8333, 0.6667, 0.403], ["C", 0.8333, 0.1667, 0.403], ["Si", 1.0, 0.5, 0.3633], ["Si", 0.1667, 0.8333, 0.3633], ["Si", 0.0, 0.0, 0.3633], ["Si", 0.1667, 0.3333, 0.3633], ["Si", 0.3333, 0.6667, 0.3633], ["Si", 0.3333, 0.1667, 0.3633], ["Si", 0.5, 0.5, 0.3633], ["Si", 0.6667, 0.8333, 0.3633], ["Si", 0.5, 1.0, 0.3633], ["Si", 0.6667, 0.3333, 0.3633], ["Si", 0.8333, 0.6667, 0.3633], ["Si", 0.8333, 0.1667, 0.3633], ["C", 0.1667, 0.6667, 0.3501], ["C", 0.3333, 0.0, 0.3501], ["C", 0.1667, 0.1667, 0.3501], ["C", 0.3333, 0.5, 0.3501], ["C", 0.5, 0.8333, 0.3501], ["C", 0.5, 0.3333, 0.3501], ["C", 0.6667, 0.6667, 0.3501], ["C", 0.8333, 0.0, 0.3501], ["C", 0.6667, 0.1667, 0.3501], ["C", 0.8333, 0.5, 0.3501], ["C", 0.0, 0.8333, 0.3501], ["C", 0.0, 0.3333, 0.3501], ["H", 0.1667, 0.6667, 0.3276], ["H", 0.3333, 0.0, 0.3276], ["H", 0.1667, 0.1667, 0.3276], ["H", 0.3333, 0.5, 0.3276], ["H", 0.5, 0.8333, 0.3276], ["H", 0.5, 0.3333, 0.3276], ["H", 0.6667, 0.6667, 0.3276], ["H", 0.8333, 0.0, 0.3276], ["H", 0.6667, 0.1667, 0.3276], ["H", 0.8333, 0.5, 0.3276], ["H", 0.0, 0.8333, 0.3276], ["H", 0.0, 0.3333, 0.3276], ["Si", 0.9923, 0.4931, 0.9997], ["Si", 0.1648, 0.8308, 0.9983], ["Si", 0.9999, 0.9998, 0.9997], ["Si", 0.1715, 0.3381, 0.9996], ["Si", 0.3269, 0.6631, 0.9996], ["Si", 0.3315, 0.1655, 0.9997], ["Si", 0.5001, 0.5068, 0.9994], ["Si", 0.6698, 0.8342, 0.0009], ["Si", 0.4995, 0.9986, 0.9983], ["Si", 0.6597, 0.3392, 1.0], ["Si", 0.8328, 0.6637, 0.9998], ["Si", 0.8383, 0.1667, 0.9988], ["C", 0.1615, 0.6639, 0.0125], ["C", 0.3329, 0.9979, 0.012], ["C", 0.1659, 0.1669, 0.0127], ["C", 0.3336, 0.5032, 0.0135], ["C", 0.4981, 0.832, 0.0121], ["C", 0.4943, 0.335, 0.0134], ["C", 0.6683, 0.6677, 0.0136], ["C", 0.8348, 0.0014, 0.0134], ["C", 0.6671, 0.1687, 0.0108], ["C", 0.83, 0.4978, 0.0136], ["C", 0.0007, 0.8334, 0.0124], ["C", 0.0011, 0.3321, 0.013], ["Si", 0.1656, 0.6662, 0.0523], ["Si", 0.3333, 0.9994, 0.0522], ["Si", 0.1665, 0.1668, 0.0524], ["Si", 0.3334, 0.5006, 0.0528], ["Si", 0.4993, 0.833, 0.0523], ["Si", 0.4989, 0.3338, 0.0527], ["Si", 0.6669, 0.6666, 0.0528], ["Si", 0.834, 0.0006, 0.0528], ["Si", 0.6669, 0.1671, 0.0518], ["Si", 0.8327, 0.4996, 0.0528], ["Si", 0.0004, 0.8334, 0.0523], ["Si", 0.0002, 0.333, 0.0525], ["C", 0.1667, 0.5, 0.0659], ["C", 0.3333, 0.8333, 0.0659], ["C", 0.1667, 1.0, 0.0659], ["C", 0.3333, 0.3333, 0.0659], ["C", 0.5, 0.6667, 0.0659], ["C", 0.5, 0.1667, 0.0659], ["C", 0.6667, 0.5, 0.0659], ["C", 0.8333, 0.8333, 0.0659], ["C", 0.6667, 1.0, 0.0659], ["C", 0.8333, 0.3333, 0.0659], ["C", 0.0, 0.6667, 0.0659], ["C", 0.0, 0.1667, 0.0659], ["Si", 0.1667, 0.5, 0.1055], ["Si", 0.3333, 0.8333, 0.1055], ["Si", 0.1667, 1.0, 0.1055], ["Si", 0.3333, 0.3333, 0.1055], ["Si", 0.5, 0.6667, 0.1055], ["Si", 0.5, 0.1667, 0.1055], ["Si", 0.6667, 0.5, 0.1055], ["Si", 0.8333, 0.8333, 0.1055], ["Si", 0.6667, 1.0, 0.1055], ["Si", 0.8333, 0.3333, 0.1055], ["Si", 0.0, 0.6667, 0.1055], ["Si", 0.0, 0.1667, 0.1055], ["C", 0.1667, 0.6667, 0.1188], ["C", 0.3333, 0.0, 0.1188], ["C", 0.1667, 0.1667, 0.1188], ["C", 0.3333, 0.5, 0.1188], ["C", 0.5, 0.8333, 0.1188], ["C", 0.5, 0.3333, 0.1188], ["C", 0.6667, 0.6667, 0.1188], ["C", 0.8333, 0.0, 0.1188], ["C", 0.6667, 0.1667, 0.1188], ["C", 0.8333, 0.5, 0.1188], ["C", 0.0, 0.8333, 0.1188], ["C", 0.0, 0.3333, 0.1188], ["Si", 0.1667, 0.6667, 0.1583], ["Si", 0.3333, 0.0, 0.1583], ["Si", 0.1667, 0.1667, 0.1583], ["Si", 0.3333, 0.5, 0.1583], ["Si", 0.5, 0.8333, 0.1583], ["Si", 0.5, 0.3333, 0.1583], ["Si", 0.6667, 0.6667, 0.1583], ["Si", 0.8333, 0.0, 0.1583], ["Si", 0.6667, 0.1667, 0.1583], ["Si", 0.8333, 0.5, 0.1583], ["Si", 0.0, 0.8333, 0.1583], ["Si", 0.0, 0.3333, 0.1583], ["C", 1.0, 0.5, 0.1714], ["C", 0.1667, 0.8333, 0.1714], ["C", 0.0, 0.0, 0.1714], ["C", 0.1667, 0.3333, 0.1714], ["C", 0.3333, 0.6667, 0.1714], ["C", 0.3333, 0.1667, 0.1714], ["C", 0.5, 0.5, 0.1714], ["C", 0.6667, 0.8333, 0.1714], ["C", 0.5, 1.0, 0.1714], ["C", 0.6667, 0.3333, 0.1714], ["C", 0.8333, 0.6667, 0.1714], ["C", 0.8333, 0.1667, 0.1714], ["Si", 1.0, 0.5, 0.2111], ["Si", 0.1667, 0.8333, 0.2111], ["Si", 0.0, 0.0, 0.2111], ["Si", 0.1667, 0.3333, 0.2111], ["Si", 0.3333, 0.6667, 0.2111], ["Si", 0.3333, 0.1667, 0.2111], ["Si", 0.5, 0.5, 0.2111], ["Si", 0.6667, 0.8333, 0.2111], ["Si", 0.5, 1.0, 0.2111], ["Si", 0.6667, 0.3333, 0.2111], ["Si", 0.8333, 0.6667, 0.2111], ["Si", 0.8333, 0.1667, 0.2111], ["C", 0.1667, 0.6667, 0.2243], ["C", 0.3333, 0.0, 0.2243], ["C", 0.1667, 0.1667, 0.2243], ["C", 0.3333, 0.5, 0.2243], ["C", 0.5, 0.8333, 0.2243], ["C", 0.5, 0.3333, 0.2243], ["C", 0.6667, 0.6667, 0.2243], ["C", 0.8333, 0.0, 0.2243], ["C", 0.6667, 0.1667, 0.2243], ["C", 0.8333, 0.5, 0.2243], ["C", 0.0, 0.8333, 0.2243], ["C", 0.0, 0.3333, 0.2243], ["H", 0.1667, 0.6667, 0.2467], ["H", 0.3333, 0.0, 0.2467], ["H", 0.1667, 0.1667, 0.2467], ["H", 0.3333, 0.5, 0.2467], ["H", 0.5, 0.8333, 0.2467], ["H", 0.5, 0.3333, 0.2467], ["H", 0.6667, 0.6667, 0.2467], ["H", 0.8333, 0.0, 0.2467], ["H", 0.6667, 0.1667, 0.2467], ["H", 0.8333, 0.5, 0.2467], ["H", 0.0, 0.8333, 0.2467], ["H", 0.0, 0.3333, 0.2467], ["Y", 0.0609, 0.287, 0.7034], ["Y", 0.1886, 0.1417, 0.6371], ["O", 0.5826, 0.4761, 0.8986], ["O", 0.1679, 0.8393, 0.6091], ["O", 0.4928, 0.1705, 0.9148], ["Y", 0.2651, 0.674, 0.6994], ["O", 0.5004, 0.5203, 0.9657], ["O", 0.1671, 0.8257, 0.9634], ["O", 0.6591, 0.0237, 0.7506], ["Y", 0.9728, 0.7141, 0.6418], ["O", 0.3227, 0.7933, 0.9092], ["O", 0.0184, 0.93, 0.6626], ["O", 0.8351, 0.9602, 0.7858], ["Y", 0.8349, 0.8078, 0.939], ["Y", 0.6507, 0.8074, 0.7604], ["O", 0.8218, 0.6757, 0.6084], ["O", 0.0037, 0.0079, 0.6084], ["O", 0.0305, 0.8777, 0.9101], ["O", 0.2633, 0.482, 0.7122], ["O", 0.0571, 0.2112, 0.6594], ["O", 0.4351, 0.6005, 0.8522], ["O", 0.1784, 0.7734, 0.6664], ["O", 0.681, 0.3484, 0.6085], ["Y", 0.5248, 0.6498, 0.6396], ["O", 0.4466, 0.3823, 0.7329], ["O", 0.1856, 0.3489, 0.9655], ["O", 0.9789, 0.4783, 0.9658], ["O", 0.0061, 0.5281, 0.6097], ["Y", 0.9749, 0.7567, 0.748], ["Y", 0.4802, 0.4617, 0.8217], ["Y", 0.8785, 0.1896, 0.7669], ["Y", 0.4491, 0.3517, 0.9364], ["O", 0.8476, 0.1645, 0.9641], ["Y", 0.2649, 0.0008, 0.9301], ["O", 0.7632, 0.7638, 0.7271], ["Y", 0.2498, 0.1576, 0.76], ["O", 0.0418, 0.4584, 0.6784], ["O", 0.1806, 0.3388, 0.6094], ["Sc", 0.8796, 0.903, 0.6963], ["O", 0.4091, 0.9536, 0.712], ["Sc", 0.9288, 0.3244, 0.8823], ["O", 0.8741, 0.2848, 0.7252], ["Sc", 0.5987, 0.4129, 0.7588], ["O", 0.5044, 0.2793, 0.8372], ["O", 0.3516, 0.6717, 0.609], ["Y", 0.6162, 0.3155, 0.8796], ["O", 0.8345, 0.658, 0.966], ["Y", 0.0504, 0.1881, 0.9378], ["O", 0.1038, 0.2549, 0.7505], ["Y", 0.3305, 0.4837, 0.7546], ["Y", 0.1934, 0.858, 0.8133], ["O", 0.8487, 0.1702, 0.6113], ["O", 0.718, 0.7683, 0.6666], ["O", 0.8424, 0.5918, 0.6777], ["O", 0.4964, 0.1972, 0.7698], ["Y", 0.5011, 0.8079, 0.9397], ["Y", 0.4184, 0.9381, 0.7585], ["Y", 0.0404, 0.0207, 0.8771], ["Y", 0.87, 0.8331, 0.8186], ["O", 0.5093, 0.0187, 0.6095], ["O", 0.9606, 0.1654, 0.8942], ["Sc", 0.889, 0.4709, 0.7034], ["Y", 0.3493, 0.8481, 0.6353], ["O", 0.095, 0.9622, 0.8349], ["O", 0.7944, 0.3203, 0.8504], ["O", 0.364, 0.2024, 0.6075], ["O", 0.7945, 0.3327, 0.9073], ["O", 0.2047, 0.9313, 0.7681], ["O", 0.0666, 0.9783, 0.7222], ["Y", 0.6643, 0.1058, 0.7059], ["O", 0.5057, 0.9954, 0.9631], ["O", 0.0774, 0.6762, 0.7217], ["O", 0.1103, 0.5013, 0.896], ["O", 0.2254, 0.1777, 0.9135], ["O", 0.5127, 0.4549, 0.6581], ["O", 0.9959, 0.9985, 0.9647], ["Y", 0.6461, 0.5585, 0.6962], ["O", 0.5787, 0.5829, 0.7796], ["Y", 0.8369, 0.9859, 0.6399], ["O", 0.6511, 0.79, 0.9121], ["Y", 0.6429, 0.6765, 0.8749], ["O", 0.8151, 0.045, 0.6876], ["O", 0.3286, 0.1587, 0.9654], ["Y", 0.1284, 0.6273, 0.9374], ["O", 0.6803, 0.8405, 0.9669], ["O", 0.3146, 0.6601, 0.9647], ["O", 0.7674, 0.5124, 0.7338], ["O", 0.412, 0.7241, 0.7522], ["Y", 0.023, 0.3682, 0.6354], ["Y", 0.6855, 0.2077, 0.9433], ["O", 0.4308, 0.9512, 0.8066], ["Y", 0.5528, 0.2786, 0.6454], ["O", 0.7284, 0.5906, 0.8356], ["Y", 0.2743, 0.6579, 0.8698], ["O", 0.6675, 0.8362, 0.6094], ["O", 0.6859, 0.2888, 0.6826], ["O", 0.1253, 0.6513, 0.8371], ["O", 0.9623, 0.7104, 0.7942], ["O", 0.6393, 0.3461, 0.9659], ["O", 0.8125, 0.326, 0.7917], ["Y", 0.5907, 0.1788, 0.8111], ["O", 0.3219, 0.3331, 0.7899], ["Y", 0.8918, 0.5145, 0.822], ["Y", 0.2161, 0.952, 0.6929], ["O", 0.3435, 0.0981, 0.6606], ["O", 0.4259, 0.741, 0.6649], ["O", 0.8263, 0.8795, 0.8594]]}, "structure_after_r2scan": {"lattice_angstrom": [[9.228, 5.328, 0.0], [-9.228, 5.328, 0.0], [0.0, 0.0, 47.711]], "sites_fractional": [["Si", 0.0019, 0.5074, 0.5759], ["Si", 0.1669, 0.836, 0.5751], ["Si", 0.0007, 0.0, 0.5739], ["Si", 0.1696, 0.3325, 0.5756], ["Si", 0.3362, 0.6707, 0.575], ["Si", 0.3383, 0.1707, 0.5739], ["Si", 0.5021, 0.5001, 0.5659], ["Si", 0.6641, 0.8348, 0.5752], ["Si", 0.503, 0.0069, 0.5763], ["Si", 0.6754, 0.3392, 0.575], ["Si", 0.8333, 0.6691, 0.5747], ["Si", 0.8341, 0.1656, 0.5766], ["C", 0.1694, 0.6695, 0.5618], ["C", 0.3351, 0.0024, 0.5617], ["C", 0.1689, 0.1681, 0.5613], ["C", 0.334, 0.5012, 0.5615], ["C", 0.501, 0.8377, 0.5619], ["C", 0.5053, 0.3352, 0.5604], ["C", 0.6669, 0.6698, 0.5609], ["C", 0.8328, 0.9998, 0.5619], ["C", 0.6705, 0.1694, 0.5622], ["C", 0.837, 0.505, 0.5611], ["C", 0.0006, 0.8344, 0.5611], ["C", 0.002, 0.336, 0.5634], ["Si", 0.167, 0.6676, 0.5221], ["Si", 0.3332, 0.9997, 0.5221], ["Si", 0.1663, 0.1662, 0.5218], ["Si", 0.3325, 0.5, 0.5209], ["Si", 0.5001, 0.8351, 0.5222], ["Si", 0.5011, 0.3328, 0.5206], ["Si", 0.6673, 0.6678, 0.5207], ["Si", 0.8326, 0.0002, 0.5221], ["Si", 0.6678, 0.1668, 0.5224], ["Si", 0.8348, 0.5009, 0.5219], ["Si", 0.0006, 0.8332, 0.5218], ["Si", 0.9995, 0.3333, 0.5227], ["C", 0.1667, 0.5, 0.5085], ["C", 0.3333, 0.8333, 0.5085], ["C", 0.1667, 1.0, 0.5085], ["C", 0.3333, 0.3333, 0.5085], ["C", 0.5, 0.6667, 0.5085], ["C", 0.5, 0.1667, 0.5085], ["C", 0.6667, 0.5, 0.5085], ["C", 0.8333, 0.8333, 0.5085], ["C", 0.6667, 1.0, 0.5085], ["C", 0.8333, 0.3333, 0.5085], ["C", 0.0, 0.6667, 0.5085], ["C", 0.0, 0.1667, 0.5085], ["Si", 0.1667, 0.5, 0.4688], ["Si", 0.3333, 0.8333, 0.4688], ["Si", 0.1667, 1.0, 0.4688], ["Si", 0.3333, 0.3333, 0.4688], ["Si", 0.5, 0.6667, 0.4688], ["Si", 0.5, 0.1667, 0.4688], ["Si", 0.6667, 0.5, 0.4688], ["Si", 0.8333, 0.8333, 0.4688], ["Si", 0.6667, 1.0, 0.4688], ["Si", 0.8333, 0.3333, 0.4688], ["Si", 0.0, 0.6667, 0.4688], ["Si", 0.0, 0.1667, 0.4688], ["C", 0.1667, 0.6667, 0.4556], ["C", 0.3333, 0.0, 0.4556], ["C", 0.1667, 0.1667, 0.4556], ["C", 0.3333, 0.5, 0.4556], ["C", 0.5, 0.8333, 0.4556], ["C", 0.5, 0.3333, 0.4556], ["C", 0.6667, 0.6667, 0.4556], ["C", 0.8333, 0.0, 0.4556], ["C", 0.6667, 0.1667, 0.4556], ["C", 0.8333, 0.5, 0.4556], ["C", 0.0, 0.8333, 0.4556], ["C", 0.0, 0.3333, 0.4556], ["Si", 0.1667, 0.6667, 0.416], ["Si", 0.3333, 0.0, 0.416], ["Si", 0.1667, 0.1667, 0.416], ["Si", 0.3333, 0.5, 0.416], ["Si", 0.5, 0.8333, 0.416], ["Si", 0.5, 0.3333, 0.416], ["Si", 0.6667, 0.6667, 0.416], ["Si", 0.8333, 0.0, 0.416], ["Si", 0.6667, 0.1667, 0.416], ["Si", 0.8333, 0.5, 0.416], ["Si", 0.0, 0.8333, 0.416], ["Si", 0.0, 0.3333, 0.416], ["C", 1.0, 0.5, 0.403], ["C", 0.1667, 0.8333, 0.403], ["C", 0.0, 0.0, 0.403], ["C", 0.1667, 0.3333, 0.403], ["C", 0.3333, 0.6667, 0.403], ["C", 0.3333, 0.1667, 0.403], ["C", 0.5, 0.5, 0.403], ["C", 0.6667, 0.8333, 0.403], ["C", 0.5, 1.0, 0.403], ["C", 0.6667, 0.3333, 0.403], ["C", 0.8333, 0.6667, 0.403], ["C", 0.8333, 0.1667, 0.403], ["Si", 1.0, 0.5, 0.3633], ["Si", 0.1667, 0.8333, 0.3633], ["Si", 0.0, 0.0, 0.3633], ["Si", 0.1667, 0.3333, 0.3633], ["Si", 0.3333, 0.6667, 0.3633], ["Si", 0.3333, 0.1667, 0.3633], ["Si", 0.5, 0.5, 0.3633], ["Si", 0.6667, 0.8333, 0.3633], ["Si", 0.5, 1.0, 0.3633], ["Si", 0.6667, 0.3333, 0.3633], ["Si", 0.8333, 0.6667, 0.3633], ["Si", 0.8333, 0.1667, 0.3633], ["C", 0.1667, 0.6667, 0.3501], ["C", 0.3333, 0.0, 0.3501], ["C", 0.1667, 0.1667, 0.3501], ["C", 0.3333, 0.5, 0.3501], ["C", 0.5, 0.8333, 0.3501], ["C", 0.5, 0.3333, 0.3501], ["C", 0.6667, 0.6667, 0.3501], ["C", 0.8333, 0.0, 0.3501], ["C", 0.6667, 0.1667, 0.3501], ["C", 0.8333, 0.5, 0.3501], ["C", 0.0, 0.8333, 0.3501], ["C", 0.0, 0.3333, 0.3501], ["H", 0.1667, 0.6667, 0.3276], ["H", 0.3333, 0.0, 0.3276], ["H", 0.1667, 0.1667, 0.3276], ["H", 0.3333, 0.5, 0.3276], ["H", 0.5, 0.8333, 0.3276], ["H", 0.5, 0.3333, 0.3276], ["H", 0.6667, 0.6667, 0.3276], ["H", 0.8333, 0.0, 0.3276], ["H", 0.6667, 0.1667, 0.3276], ["H", 0.8333, 0.5, 0.3276], ["H", 0.0, 0.8333, 0.3276], ["H", 0.0, 0.3333, 0.3276], ["Si", 0.9916, 0.4905, 0.0001], ["Si", 0.1628, 0.827, 0.9987], ["Si", 0.9996, 0.9985, 0.9992], ["Si", 0.1698, 0.3341, 0.9998], ["Si", 0.3247, 0.6593, 0.0003], ["Si", 0.3308, 0.1633, 0.0008], ["Si", 0.4986, 0.5046, 0.9997], ["Si", 0.6683, 0.832, 0.0009], ["Si", 0.4958, 0.9915, 0.9989], ["Si", 0.6587, 0.337, 0.0001], ["Si", 0.832, 0.6618, 0.0], ["Si", 0.8358, 0.1644, 0.9991], ["C", 0.1602, 0.6614, 0.0129], ["C", 0.3313, 0.9948, 0.0123], ["C", 0.1646, 0.1642, 0.0129], ["C", 0.3318, 0.4996, 0.0137], ["C", 0.4968, 0.8278, 0.0126], ["C", 0.4942, 0.3337, 0.0135], ["C", 0.6674, 0.6658, 0.0135], ["C", 0.8339, 0.9993, 0.0131], ["C", 0.6644, 0.1655, 0.0107], ["C", 0.8291, 0.4957, 0.0136], ["C", 0.9996, 0.832, 0.0123], ["C", 0.9998, 0.3293, 0.0131], ["Si", 0.1653, 0.6657, 0.0525], ["Si", 0.3328, 0.9986, 0.0523], ["Si", 0.1659, 0.1661, 0.0525], ["Si", 0.333, 0.4999, 0.0528], ["Si", 0.4991, 0.832, 0.0525], ["Si", 0.4989, 0.3338, 0.0528], ["Si", 0.6668, 0.6663, 0.0527], ["Si", 0.8341, 0.0002, 0.0526], ["Si", 0.6664, 0.1666, 0.0518], ["Si", 0.8324, 0.4992, 0.0528], ["Si", 0.0002, 0.8334, 0.0522], ["Si", 0.0, 0.3324, 0.0525], ["C", 0.1667, 0.5, 0.0659], ["C", 0.3333, 0.8333, 0.0659], ["C", 0.1667, 1.0, 0.0659], ["C", 0.3333, 0.3333, 0.0659], ["C", 0.5, 0.6667, 0.0659], ["C", 0.5, 0.1667, 0.0659], ["C", 0.6667, 0.5, 0.0659], ["C", 0.8333, 0.8333, 0.0659], ["C", 0.6667, 1.0, 0.0659], ["C", 0.8333, 0.3333, 0.0659], ["C", 0.0, 0.6667, 0.0659], ["C", 0.0, 0.1667, 0.0659], ["Si", 0.1667, 0.5, 0.1055], ["Si", 0.3333, 0.8333, 0.1055], ["Si", 0.1667, 1.0, 0.1055], ["Si", 0.3333, 0.3333, 0.1055], ["Si", 0.5, 0.6667, 0.1055], ["Si", 0.5, 0.1667, 0.1055], ["Si", 0.6667, 0.5, 0.1055], ["Si", 0.8333, 0.8333, 0.1055], ["Si", 0.6667, 1.0, 0.1055], ["Si", 0.8333, 0.3333, 0.1055], ["Si", 0.0, 0.6667, 0.1055], ["Si", 0.0, 0.1667, 0.1055], ["C", 0.1667, 0.6667, 0.1188], ["C", 0.3333, 0.0, 0.1188], ["C", 0.1667, 0.1667, 0.1188], ["C", 0.3333, 0.5, 0.1188], ["C", 0.5, 0.8333, 0.1188], ["C", 0.5, 0.3333, 0.1188], ["C", 0.6667, 0.6667, 0.1188], ["C", 0.8333, 0.0, 0.1188], ["C", 0.6667, 0.1667, 0.1188], ["C", 0.8333, 0.5, 0.1188], ["C", 0.0, 0.8333, 0.1188], ["C", 0.0, 0.3333, 0.1188], ["Si", 0.1667, 0.6667, 0.1583], ["Si", 0.3333, 0.0, 0.1583], ["Si", 0.1667, 0.1667, 0.1583], ["Si", 0.3333, 0.5, 0.1583], ["Si", 0.5, 0.8333, 0.1583], ["Si", 0.5, 0.3333, 0.1583], ["Si", 0.6667, 0.6667, 0.1583], ["Si", 0.8333, 0.0, 0.1583], ["Si", 0.6667, 0.1667, 0.1583], ["Si", 0.8333, 0.5, 0.1583], ["Si", 0.0, 0.8333, 0.1583], ["Si", 0.0, 0.3333, 0.1583], ["C", 1.0, 0.5, 0.1714], ["C", 0.1667, 0.8333, 0.1714], ["C", 0.0, 0.0, 0.1714], ["C", 0.1667, 0.3333, 0.1714], ["C", 0.3333, 0.6667, 0.1714], ["C", 0.3333, 0.1667, 0.1714], ["C", 0.5, 0.5, 0.1714], ["C", 0.6667, 0.8333, 0.1714], ["C", 0.5, 1.0, 0.1714], ["C", 0.6667, 0.3333, 0.1714], ["C", 0.8333, 0.6667, 0.1714], ["C", 0.8333, 0.1667, 0.1714], ["Si", 1.0, 0.5, 0.2111], ["Si", 0.1667, 0.8333, 0.2111], ["Si", 0.0, 0.0, 0.2111], ["Si", 0.1667, 0.3333, 0.2111], ["Si", 0.3333, 0.6667, 0.2111], ["Si", 0.3333, 0.1667, 0.2111], ["Si", 0.5, 0.5, 0.2111], ["Si", 0.6667, 0.8333, 0.2111], ["Si", 0.5, 1.0, 0.2111], ["Si", 0.6667, 0.3333, 0.2111], ["Si", 0.8333, 0.6667, 0.2111], ["Si", 0.8333, 0.1667, 0.2111], ["C", 0.1667, 0.6667, 0.2243], ["C", 0.3333, 0.0, 0.2243], ["C", 0.1667, 0.1667, 0.2243], ["C", 0.3333, 0.5, 0.2243], ["C", 0.5, 0.8333, 0.2243], ["C", 0.5, 0.3333, 0.2243], ["C", 0.6667, 0.6667, 0.2243], ["C", 0.8333, 0.0, 0.2243], ["C", 0.6667, 0.1667, 0.2243], ["C", 0.8333, 0.5, 0.2243], ["C", 0.0, 0.8333, 0.2243], ["C", 0.0, 0.3333, 0.2243], ["H", 0.1667, 0.6667, 0.2467], ["H", 0.3333, 0.0, 0.2467], ["H", 0.1667, 0.1667, 0.2467], ["H", 0.3333, 0.5, 0.2467], ["H", 0.5, 0.8333, 0.2467], ["H", 0.5, 0.3333, 0.2467], ["H", 0.6667, 0.6667, 0.2467], ["H", 0.8333, 0.0, 0.2467], ["H", 0.6667, 0.1667, 0.2467], ["H", 0.8333, 0.5, 0.2467], ["H", 0.0, 0.8333, 0.2467], ["H", 0.0, 0.3333, 0.2467], ["Y", 0.0319, 0.2479, 0.7028], ["Y", 0.1829, 0.1244, 0.6368], ["O", 0.5709, 0.4456, 0.8984], ["O", 0.162, 0.8323, 0.6095], ["O", 0.4645, 0.1416, 0.9162], ["Y", 0.2312, 0.6319, 0.6986], ["O", 0.4981, 0.5188, 0.9658], ["O", 0.1632, 0.8177, 0.9638], ["O", 0.6267, 0.972, 0.7491], ["Y", 0.9604, 0.683, 0.6404], ["O", 0.3151, 0.7394, 0.9067], ["O", 0.0032, 0.9043, 0.6626], ["O", 0.7992, 0.9042, 0.7847], ["Y", 0.8261, 0.8001, 0.9393], ["Y", 0.617, 0.7546, 0.7588], ["O", 0.8196, 0.6755, 0.608], ["O", 0.0019, 0.0021, 0.6082], ["O", 0.018, 0.8639, 0.9096], ["O", 0.2366, 0.4428, 0.7125], ["O", 0.0422, 0.1853, 0.6585], ["O", 0.4062, 0.5485, 0.8523], ["O", 0.159, 0.7449, 0.6671], ["O", 0.6811, 0.3477, 0.6084], ["Y", 0.5043, 0.6291, 0.6383], ["O", 0.3675, 0.2876, 0.7361], ["O", 0.183, 0.3398, 0.9657], ["O", 0.9789, 0.4739, 0.9663], ["O", 0.0021, 0.5188, 0.6103], ["Y", 0.951, 0.7149, 0.7477], ["Y", 0.4472, 0.4133, 0.8209], ["Y", 0.8408, 0.1409, 0.7658], ["Y", 0.4394, 0.3454, 0.9375], ["O", 0.8416, 0.1618, 0.9642], ["Y", 0.2361, 0.0004, 0.9328], ["O", 0.738, 0.7198, 0.7259], ["Y", 0.2035, 0.1071, 0.7625], ["O", 0.0194, 0.4231, 0.6783], ["O", 0.181, 0.3339, 0.6098], ["Sc", 0.8596, 0.8654, 0.6959], ["O", 0.3773, 0.9099, 0.7129], ["Sc", 0.8992, 0.2851, 0.8814], ["O", 0.8382, 0.2388, 0.7244], ["Sc", 0.5493, 0.3502, 0.7558], ["O", 0.4736, 0.2362, 0.8376], ["O", 0.3444, 0.6673, 0.6091], ["Y", 0.5838, 0.2722, 0.8803], ["O", 0.8351, 0.6567, 0.9662], ["Y", 0.0366, 0.1928, 0.9369], ["O", 0.0626, 0.2077, 0.7502], ["Y", 0.2882, 0.4318, 0.7555], ["Y", 0.1607, 0.8047, 0.8135], ["O", 0.8414, 0.1567, 0.6113], ["O", 0.6992, 0.7374, 0.6658], ["O", 0.8222, 0.5533, 0.6752], ["O", 0.4649, 0.1491, 0.7725], ["Y", 0.4922, 0.7863, 0.9393], ["Y", 0.3893, 0.8929, 0.7592], ["Y", 0.0145, 0.9895, 0.8755], ["Y", 0.8409, 0.787, 0.8181], ["O", 0.5015, 0.014, 0.6105], ["O", 0.9331, 0.1274, 0.893], ["Sc", 0.8534, 0.4217, 0.702], ["Y", 0.3376, 0.8382, 0.6363], ["O", 0.0671, 0.9171, 0.8337], ["O", 0.7599, 0.2772, 0.8502], ["O", 0.3584, 0.1924, 0.6074], ["O", 0.7624, 0.2839, 0.9066], ["O", 0.1732, 0.8793, 0.7685], ["O", 0.0404, 0.9315, 0.7228], ["Y", 0.6354, 0.0578, 0.7044], ["O", 0.4972, 0.9769, 0.9639], ["O", 0.0359, 0.6129, 0.7229], ["O", 0.0807, 0.4533, 0.8982], ["O", 0.2122, 0.1784, 0.9148], ["O", 0.4904, 0.4242, 0.6556], ["O", 0.9995, 0.0, 0.9637], ["Y", 0.6299, 0.5303, 0.692], ["O", 0.5359, 0.5199, 0.7761], ["Y", 0.8319, 0.9637, 0.6393], ["O", 0.6341, 0.7503, 0.9124], ["Y", 0.618, 0.6378, 0.8747], ["O", 0.8026, 0.0123, 0.6882], ["O", 0.3294, 0.1581, 0.9666], ["Y", 0.1249, 0.6178, 0.9379], ["O", 0.6775, 0.8378, 0.9666], ["O", 0.3089, 0.6525, 0.9655], ["O", 0.709, 0.4465, 0.7287], ["O", 0.3795, 0.6769, 0.7549], ["Y", 0.0127, 0.3476, 0.6345], ["Y", 0.6629, 0.1861, 0.9451], ["O", 0.3983, 0.9034, 0.8079], ["Y", 0.5403, 0.2472, 0.6423], ["O", 0.6971, 0.5502, 0.8342], ["Y", 0.243, 0.6007, 0.8701], ["O", 0.6569, 0.823, 0.6096], ["O", 0.6655, 0.2392, 0.6794], ["O", 0.0862, 0.5964, 0.8378], ["O", 0.9309, 0.6624, 0.7937], ["O", 0.6362, 0.3419, 0.9658], ["O", 0.7799, 0.2737, 0.7921], ["Y", 0.5595, 0.131, 0.8126], ["O", 0.2683, 0.2852, 0.7927], ["Y", 0.8562, 0.4662, 0.8212], ["Y", 0.1998, 0.9279, 0.6924], ["O", 0.3308, 0.0612, 0.6589], ["O", 0.4078, 0.7165, 0.6654], ["O", 0.8021, 0.8397, 0.8588]]}, "definitions": "The barrier for holes is the channel's valence edge less the insulator's, and that for electrons is the insulator's conduction edge less the channel's. By our own rule, the glass's valence edge passes over one filled level for every 20 anions, which in oxides usually puts it 0.2 to 0.7 eV under the highest, and with nitrogen can put it further. Its conduction edge passes over up to as many empty levels that are spread over fewer than ten atoms.", "run_times": ["r²SCAN and HSE06 on the channel's crystal (8 atoms): 8 s on 16 vCPUs (Intel Xeon).", "melt, quench and vibrations of the glass with PET-MAD, 6 runs (100 atoms): 819 to 1,998 s each on 4 vCPUs (AMD EPYC, Intel Xeon).", "r²SCAN relaxation of the glass in the DFT code, 6 runs (100 atoms): 170 to 833 s each on 16 vCPUs (AMD EPYC, Intel Xeon).", "levels of the glass in the DFT code, once with HSE06 and twice with dielectric-dependent PBE0, 6 runs (100 atoms): 193 to 390 s each on 16 vCPUs (AMD EPYC).", "melt and quench of the insulator on the channel with PET-MAD, 10 runs (275 atoms): 743 to 4,496 s each on 16 vCPUs (AMD EPYC, Intel Xeon).", "r²SCAN relaxation of the stack in the DFT code, 10 runs (371 atoms): 189 to 1,110 s each on 16 vCPUs (AMD EPYC, Intel Xeon)."]}